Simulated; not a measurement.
{"formula": "CdGaON", "space_group": "Pca2_1", "property": "point defect", "of": {"defect": "Cd vacancy"}, "method": {"name": "r²SCAN supercell at one k-point, searched from several starting structures in PBEsol, corrected for its size, and set against HSE06's band edges", "program": "VASP 6.6.1, with our DFT code for the band edges and the permittivity, and pydefect 0.10.1 for the correction"}, "notes": ["Charges from +4 to −2 were calculated, in a supercell of 64 atoms whose images lie 10.5 Å apart. There, at one mean-value k-point, away from Γ, VASP relaxed 35 defect structures with PBEsol, and then, with r²SCAN, the best at each charge that the defect held. A relaxation stops, often at its first step in the second functional, once it is predicted to gain under 4 meV more in the first or 8 meV in the second, and that gain is counted. One that runs out of steps may have up to 50 meV left. The size correction (after Kumagai and Oba) uses a static permittivity of 10.1 to 12.8 by axis.", "The remaining notes are on the crystal's structure and ground state.", "The gap of an oxide of Zn, Cd, In or tetravalent Sn in r²SCAN is often half the real one."], "caution": "Some of these results are doubtful; see the notes after them.", "structure": {"cell": {"a": 5.803, "b": 6.92, "c": 5.347}, "sites": [["Cd", "4a", 0.0711, 0.1448, 0], ["Ga", "4a", 0.0909, 0.6051, 0.0097], ["O", "4a", 0.0479, 0.1516, 0.4268], ["N", "4a", 0.1042, 0.5937, 0.3694]], "relaxed_in": "r²SCAN", "starting_structure": "a calculated one from the Open Quantum Materials Database"}, "values": {"host_band_gap_eV": 1.65, "stable_charges": null, "transition_levels": [{"charges": "0/-1", "above_valence_band_eV": null, "below_conduction_band_eV": null}, {"charges": "-1/-2", "above_valence_band_eV": 1.62, "below_conduction_band_eV": 0.03}], "formation_energy_with_fermi_level_at_valence_band_top_eV": {"+4": 3.19, "0": null, "-1": 4.65, "-2": 6.27}, "formation_energy_with_fermi_level_in_mid_gap_eV": 3.82, "growth_for_these_energies": {"chemical_potentials_from_elements_at_0_K_eV": {"Cd": 0.0}, "in_equilibrium_with": ["the phases into which the crystal would decompose, in its place", "elemental Cd"]}, "unpaired_electrons": {"-1": 1, "-2": 0}}, "ground_state": {"method": "r²SCAN", "program": "our DFT code", "energy_above_hull_meV_per_atom": 51, "magnetic_order": "none"}, "notes_on_the_results": {"notes": ["Aligned by the mean electrostatic potential, HSE06's valence-band top lies 0.55 eV below r²SCAN's, and its conduction-band bottom 0.23 eV above r²SCAN's, whose gap is 0.87 eV with the supercell's settings. Unless it is said below, a deep level stays put while those edges move, so its depth changes by that edge's shift.", "The level (0/−1) isn't given: a further hole may well be held like the one before it, but this method can't show how deeply. Whatever that state's energy, the charges +1 and −1 cross 0.26 eV above the valence-band top and 1.40 eV below the conduction-band bottom, so the acceptor level is at least that deep.", "At a charge of −2, its nearest N (at first 2.19 Å away) moves about 0.05 Å outwards, and its 3 nearest O (at first 2.20 to 2.29 Å away) move by up to 0.4 Å outwards. At a charge of −1, with one unpaired electron and 79% of the atoms' spin on one N, its nearest N (at first 2.19 Å away) moves about 0.15 Å outwards, and its 3 nearest O (at first 2.20 to 2.29 Å away) move by up to 0.3 Å outwards. At a charge of +4, one N atom nearby moves 2.3 Å, into the empty site, and then has 2 O at 1.23 to 1.38 Å.", "At a charge of +2 it or the atoms near it can rearrange, but the best such structure that was found misses being stable by 0.11 eV where it comes nearest: one O atom nearby moves 2.5 Å, into the empty site, and then has 1 N at 1.26 Å.", "By these energies the crystal can't form from N₂ and O₂ at 1000 K and 1 bar (−1.03 eV for N and −1.10 eV for O), so, of the growths that its competing phases allow, the one that needs the least of those gases is taken, whether or not it is the best. These energies put the crystal 48 meV per atom above its competing phases of other formulas, so it is taken as level with them, which narrows the chemical potentials' range or fixes them.", "The following capture's numbers are only for information, and aren't settled, since the energy of one of its two charges isn't. At a charge of +4 the defect can capture an electron from the conduction-band bottom, which frees 1.17 eV. Its luminescence isn't settled, since with the atoms held the charge of +3 didn't stay on the defect, so these numbers are only for information. The atoms then rearrange, by 11.7 amu^½ Å in mass-weighted distance, and give 0.86 eV to phonons, so the emission peaks at 0.31 eV. Of that relaxation, 0.26 eV is the correction for the cell's size, mostly for the ions' polarisation beyond it. The motion and its forces are only those within the cell. An atom moves by 1.5 Å or more, so that distance is too long if a like site lies nearer. By the forces that set off that motion, the phonons' mean energy is 16 meV, and so the Huang–Rhys factor is 53. That makes the band 0.28 eV wide at half its height in the cold, and 0.51 eV at 300 K. The two states' parabolas cross 0.03 eV up, which is the classical barrier to capture without light. Any error in HSE06's gap passes into these energies. This capture is at the level (+4/+3), 0.48 eV above the valence-band top and 1.17 eV below the conduction-band bottom. That isn't among the levels above, since the state at a charge of +3 misses being stable by 0.19 eV where it comes nearest. In that state, with one unpaired electron and 71% of the atoms' spin on one O and one N, one O atom nearby moves 2.6 Å, into the empty site, and then has 1 N at 1.21 Å.", "At a charge of 0 or above, the vacancy's holes can bond the anions around it in many ways. So further starting structures brought those anions together, or moved one towards the empty site. The most promising new structures, if any, were also relaxed in r²SCAN, and count where it finds them clearly lower. A still lower one isn't ruled out. That near the conduction-band bottom, and at so high a charge, (−1/−2) may not lie in the gap at all, given the error of the correction for the cell's size.", "These further numbers aren't settled. By r²SCAN's own states, at +4, +3, +2, +1, 0, −1 and −2, (0/−1) lies 0.94 eV inside the valence band, and (+4/−1) lies 0.29 eV above the valence-band top.", "With the Fermi level at the valence-band top, Ga on Cd's site and a distant vacancy of Ga together cost 3.4 eV less, so there this vacancy may turn into such a pair. Whether a charge more positive than 0 is stable isn't known, since that turns on an energy that this method can't give.", "These numbers aren't settled, and are only for information. The charges that came out stable are +4, −1 and −2. With the Fermi level at the valence-band top, the formation energy came out at 3.67 eV at a charge of +3, 3.88 eV at +2, 4.14 eV at +1 and 4.53 eV or less at 0. A bound isn't a run's energy, but that of the next charge with a weakly bound carrier added. Counted from the valence-band top, the runs put the level (+4/−1) at 0.29 eV.", "The size correction reaches 1.9 eV, so the energy at a charge of +4 is less sure. The level (−1/−2) lies inside r²SCAN's own conduction band, and would leave the gap if it moved with that edge to HSE06's. Only the nearest neighbours are listed, so longer bonds may be left out."], "on_the_method": {"known_error": "This sort of defect wasn't checked systematically, but donors' levels deeper than 0.1 eV were 0.4 eV from measured ones on average, and anion vacancies' 0.6 eV; formation energies were 0.5 eV off for Schottky and Frenkel pairs, nearly all in halides, and a like calculation of neutral oxygen vacancies was 0.8 eV off."}}, "run_times": {"this_property": ["Our DFT code, r²SCAN single point (16 atoms, 48 k-points): 13 s on 4 vCPUs (Intel Xeon 6975P-C).", "Our DFT code, HSE06 single point (16 atoms, 90 k-points): 99 s on 16 vCPUs (AMD EPYC).", "Our DFT code, r²SCAN single point with band energies (16 atoms, 108 k-points, bands at 4 k-points): 3 s on one H100 GPU.", "Our DFT code, r²SCAN DFPT Γ-point phonons, permittivity and Born charges with their ground state (16 atoms, 120 k-points, 1,188-point k-mesh for the density and further k-points of its own for the field's response): 8.2 min on 16 vCPUs (AMD EPYC).", "pydefect, finite-size charge corrections, 36 runs: 2 to 3 s each on 4 vCPUs, summing to 83 s.", "Its runs, timed or not, include those on the perfect crystal, and any on an element, but not those behind its hull of competing phases."]}}